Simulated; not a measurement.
{"formula": "InAs", "space_group": "F-43m", "property": "the elastic constants, and the bulk, shear and Young's moduli, in HSE06", "method": {"name": "small strains in HSE06, starting from the crystal as relaxed in HSE06", "program": "dft", "run_in": "HSE06", "as_run": ["The DFT code strained the relaxed crystal in HSE06. Its stresses are corrected for a coarse k-mesh by runs of r²SCAN. r²SCAN has next to no gap there, so that correction is rough."], "in_general": "The crystal is relaxed in HSE06, with D3 dispersion if its ground state is in HSE06+D3 or has layers, chains or molecules, and strained slightly along each independent direction, in its magnetic order. Each cell's atoms are relaxed on a coarse k-mesh, and r²SCAN's change of stress on a fine one corrects for that, except in magnetic, correlated or nearly gapless insulators. The moduli are Hill's means at 0 K. The DFT code relaxes the crystal and each strained cell's atoms, and gives the stresses. Our own scripts combine them and fit the constants."}, "caution": "Some of these results are doubtful; see the notes after them.", "structure": {"cell": {"a": 6.109}, "sites": [["In", "4a", 0, 0, 0], ["As", "4c", 0.25, 0.25, 0.25]], "relaxed_in": "HSE06", "starting_structure": "a measured one from the Crystallography Open Database"}, "values": {"bulk_modulus_in_HSE06_in_GPa": 58, "shear_modulus_in_HSE06_in_GPa": 30, "Young's_modulus_in_HSE06_in_GPa": 76}, "notes_on_the_results": {"notes": ["The DFT code strained the relaxed crystal in HSE06. Its stresses are corrected for a coarse k-mesh by runs of r²SCAN. r²SCAN has next to no gap there, so that correction is rough.", "Elastic constants in GPa (atoms relaxed under strains of about 2%): C₁₁ = 83.9, C₁₂ = 44.4, C₄₄ = 39.4.", "A polycrystal, by Hill's mean: bulk modulus 57.5 GPa, shear modulus 29.9 GPa, Young's modulus 76.4 GPa, Poisson's ratio 0.28.", "With 1,000 k-points on the coarse mesh in place of 729, the bulk and shear moduli are 57.5 and 29.9 GPa, and single strains' stiffnesses move by up to 1%.", "Held at the hybrid's lattice and not its own, and with its atoms relaxed, r²SCAN gives a bulk modulus of 57.4 GPa and a shear modulus of 28.8 GPa."], "on_the_method": {"caveats": ["With 1,000 k-points on the coarse mesh in place of 729, the bulk and shear moduli are 57.5 and 29.9 GPa, and single strains' stiffnesses move by up to 1%."]}}, "run_times": {"this_calculation": ["r²SCAN relaxation in a fixed cell for the elastic constants (2 atoms, 19×19×19 k-mesh, 1 step): 14 s on 4 vCPUs (Intel Xeon).", "r²SCAN relaxation in a fixed cell for the elastic constants, 2 runs (2 atoms, 19×19×19 k-mesh, 3 steps): 36 to 83 s each on 16 vCPUs (Intel Xeon).", "HSE06 relaxation in a fixed cell for the elastic constants, 2 runs (2 atoms, 9×9×9 k-mesh): 43 s (1 step) and 81 s (2 steps) on 16 vCPUs (Intel Xeon).", "r²SCAN single point for the elastic constants, 6 runs (2 atoms): from 5 s (9×9×9 k-mesh) to 31 s (19×19×19 k-mesh) on 4 vCPUs (Intel Xeon), summing to 80 s.", "HSE06 single point for the elastic constants, 2 runs (2 atoms, 10×10×10 k-mesh): 47 to 62 s each on 16 vCPUs.", "Together these used 1.7 vCPU-hours."]}}